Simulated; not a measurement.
{"formula": "Rb2PuF6", "space_group": "P-3m1", "property": "relaxed structure and formation energy", "method": {"name": "r²SCAN+U (U = 1 eV on Pu)", "program": "dft", "known_error": "On 18 oxides and halides of Np and Pu in our tests, each left out of the fit of its elements' energies, it missed measured formation enthalpies by 0.04 eV per atom on average, but, partly against estimated enthalpies, it put some halides 0.05 to 0.27 too low."}, "notes": ["A learned potential took the relaxation's first steps, and DFT finished it. No distortion of lower symmetry was looked for, except any that an order of spins or orbitals brings, so the crystal may be unstable against one.", "The values with spin–orbit coupling rest on a further run, with no atom moved and the spins started along c. All the others leave it out.", "The hull is built from a list of measured and predicted phases of these elements, in the same method. Most of those were relaxed by a learned potential and then loosely by DFT, which in a few left the potential's cell as it was.", "The energies of the metals with a U, and of O₂, F₂ and Cl₂, each have a shift that is fitted to measured formation enthalpies.", "The density takes Pu's mass number as 244.", "The formation energy is relative to bcc Rb, Pu's fitted energy and F₂'s fitted energy.", "The moments on plutonium are the spins alone, without the orbital moment, which opposes the spin and is usually as large or larger. The real moments on plutonium, and their order, may be quite different, or they may vanish.", "Plutonium has no stable isotope, so this crystal is radioactive.", "The formation energy isn't corrected for spin–orbit coupling.", "In our tests on NpO₂ and PuO₂, the gap in r²SCAN+U was 0.9 to 1.4 eV too narrow (against the measured gaps in McCleskey et al., J. Appl. Phys. 113, 013515, 2013).", "With spin–orbit coupling a gap in r²SCAN+U is usually too narrow, so it needn't be nearer the real one than the gap without.", "r²SCAN+U can choose the wrong magnetic order, or give one to a crystal that really has none."], "caution": "Some of these results are doubtful; see the notes after them.", "structure": {"cell": {"a": 6.395, "c": 4.672}, "sites": [["Rb", "2d", "1/3", "2/3", 0.2923], ["Pu", "1a", 0, 0, 0], ["F", "6i", 0.1668, 0.8332, 0.7611]], "relaxed_in": "r²SCAN+U (U = 1 eV on Pu)", "before_relaxation": {"source": "a calculated one from the Open Quantum Materials Database", "left_out_as_compressed": true, "compared_with": "the relaxed cell, which is over 3% larger"}}, "values": {"formation_energy_eV_per_atom": -3.524, "energy_above_hull_meV_per_atom": 54, "band_gap_eV": 2.2, "gap_is_direct": false, "least_direct_gap_eV": 2.24, "density_g_per_cm3": 5.31, "volume_Å3_per_atom": 18.39, "magnetic_order": "ferromagnetic", "kind_of_order_is_decided_in_this_method": false, "net_moment_μB_per_formula_unit": 4.0, "band_gap_with_spin_orbit_eV": 1.99, "dimensions_of_bonding": 3, "is_polar": false, "nearest_neighbours_Å": {"Pu–F": 2.16, "Rb–F": 2.86}, "neighbours": {"Rb": "12 F (3 at 2.86, 3 at 3.09 and 6 at 3.21 Å) [RbF₁₂ anticuboctahedron]", "Pu": "6 F at 2.16 Å [PuF₆ octahedron, angles 84 to 96°]", "F": "1 Pu at 2.16 Å and 4 Rb (1 at 2.86, 1 at 3.09 and 2 at 3.21 Å)"}, "shortest_distances_of_other_pairs_Å": {"Rb–Pu": 3.94}, "lowest_mixture_of_other_formulas": [{"formula": "Rb3PuF7", "space_group": "Cm", "share_of_atoms": 0.764, "formation_energy_eV_per_atom": -3.449, "structure_is_from": "Alexandria"}, {"formula": "RbPu3F13", "space_group": "Pmc2_1", "share_of_atoms": 0.236, "formation_energy_eV_per_atom": -3.844, "structure_is_by_analogy": true}], "energy_above_that_mixture_meV_per_atom": 18}, "notes_on_the_results": {"notes": ["The lowest orders that were compared lie within 1 meV per magnetic atom of each other, so in this method the crystal would order only below about 10 K, if at all, unless other pairs of spins couple more strongly.", "The crystal lies 54 meV per atom above another structure of this formula, one built by analogy with a form of Rb₂ThF₆, in space group P-62m. That structure has a formation energy of −3.578 eV per atom and 16.6 Å³ per atom, and is listed with 9 atoms in its primitive cell. On its own mesh of k-points, that structure's gap is 2.5 eV in r²SCAN+U (a full calculation may find another magnetic order, and a gap that differs by about 1 eV).", "The relaxed crystal is itself among the listed phases, one from OQMD.", "The magnetic order is undecided, since the lowest states are too close to rank with confidence.", "An order of the f orbitals strains the crystal by up to 0.9% and shifts atoms by up to 0.06 Å, which is averaged out in the structure that is given.", "Occupations of the f shells' natural orbitals, out of 1 for each spin, with U = 1 eV on Pu: Pu, majority 0.99 × 4, 0.14, 0.13, 0.08 and minority 0.11, 0.10, 0.09, 0.05, 0.04 × 2, 0.00. These 5f orbitals are found without spin–orbit coupling, which would mix them, so the real states are combinations of them.", "The electrons with a U may settle in several states, and this is the lowest that a search found in this cell. The orbitals with a U have less symmetry than the starting structure, and the atoms were free to follow.", "The band gap is indirect, from Γ to L. Both edges of the gap belong to the majority spin. The least direct gap within one spin lies at A."]}, "run_times": {"relaxation_and_ground_state": ["The learned potential PET-OMat, first guess at the structure, which DFT may not use (9 atoms): 10 s on 4 vCPUs (AMD EPYC).", "r²SCAN+U single point, 13 runs (spin-polarised): from 28 s (9 atoms, 60 k-points, light settings) to 80 s (18 atoms, 30 k-points, light settings) on 4 vCPUs (Intel Xeon), summing to 10 min.", "r²SCAN+U single point, 2 runs (18 atoms, 30 k-points, spin-polarised, light settings): 12 to 17 s each on 16 vCPUs (Intel Xeon).", "r²SCAN+U search for the lowest filling of the orbitals, 3 runs (9 atoms, 18 k-points, spin-polarised, light settings): 31 s to 2.0 min each on 4 vCPUs (Intel Xeon), summing to 3.4 min.", "r²SCAN+U relaxation (9 atoms, 60 k-points, spin-polarised, 9 steps): 3.5 min on 4 vCPUs (Intel Xeon).", "r²SCAN+U relaxation, 5 runs (spin-polarised): from 53 s (9 atoms, 60 k-points, 6 steps) to 2.5 min (18 atoms, 128 k-points, 2 steps) on 16 vCPUs (Intel Xeon), summing to 7.0 min.", "r²SCAN+U single point with band energies, 2 runs (9 atoms, 256 k-points, spin-polarised): 24 s (bands at 115 k-points) and 39 s (bands at 33 k-points) on 16 vCPUs.", "r²SCAN+U single point with band energies (9 atoms, 36 k-points, bands at 16 k-points, spin-polarised): 59 s on 4 vCPUs (Intel Xeon).", "r²SCAN+U+SOC single point with band energies, 2 runs (9 atoms, 36 k-points): 47 s (bands at 16 k-points) and 3.3 min (with a search for the band edges over many further k-points) on 16 vCPUs (Intel Xeon).", "Together these used 4.6 vCPU-hours."]}}